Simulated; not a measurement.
{"formula": "RhPtSi", "space_group": "F-43m", "property": "optical response and colour of a metal", "method": {"name": "r²SCAN", "program": "dft", "known_error": "In our tests on 21 metals, its reflectance near 633 nm missed the measured one by 4 percentage points in the median, but by 19 to 28 in copper, TiN and AuAl₂, and in an earlier test by 38 in VN."}, "notes": ["The spectrum is that of independent particles, without local fields or spin–orbit coupling. The free electrons' damping isn't calculated, but taken as 0.1 eV. The transitions between bands are smeared by 0.1 eV, and their lifetimes, which would smooth peaks and dips, are left out.", "A reflectance is a flat surface's at normal incidence, and the colour is that of its mirror reflection in daylight. They and ε are means over polarisations. The film is free-standing and has that mean ε, and the sunlight is AM1.5G. The sphere is far smaller than the wavelength, and a value for a range is a mean over photon energy. The dip is the lowest clear local minimum from 390 to 750 nm, and its place is only rough.", "The lowest plasmon is taken as the first energy at which ε₁ rises through zero with an ε₂ under 2, or under 5 if that zero is sharp. The strongest peak of energy loss can lie far higher. Over 8 eV ε₁ often grazes zero, so the plasmon can be many eV wide, and another zero could have counted. Its energy hasn't been tested against measurement."], "values": {"unscreened_plasma_energy_of_free_electrons_eV": 7.15, "lowest_plasmon_eV": 22.27, "interband_onset_eV": null, "reflectance_percent": {"450 nm": 58, "550 nm": 60, "633 nm": 58, "650 nm": 57}, "permittivity_at_633_nm": {"ε1": -3.9, "ε2": 20}, "dip_in_reflectance": {"wavelength_nm": 720, "reflectance_percent": 57}, "interband_ε2": {"0.5 eV": 16, "0.75 eV": 16, "1 eV": 16, "1.25 eV": 17, "1.5 eV": 16, "2 eV": 19, "3 eV": 6.6, "5 eV": 8.2}, "plasmonic_quality_−ε1/ε2_at_633_nm": 0.2, "colour_CIELAB": {"L*": 82, "a*": -4, "b*": 1, "C*": 4}, "sunlight_absorbed_by_an_opaque_piece_percent": 35, "daylight_through_a_10_nm_film_percent": 23, "absorption_of_a_small_sphere_in_water_um2_per_um3": {"400 to 700 nm": 22, "700 to 1350 nm": 6.1}, "mean_interband_ε2_from_800_to_2500_nm": 16}, "structure": {"cell": {"a": 5.62}, "sites": [["Rh", "4a", 0, 0, 0], ["Pt", "4b", 0.5, 0.5, 0.5], ["Si", "4c", 0.25, 0.25, 0.25]], "relaxed_in": "r²SCAN", "starting_structure": "a calculated one from the Open Quantum Materials Database"}, "ground_state": {"method": "r²SCAN", "program": "dft", "energy_above_hull_meV_per_atom": 0, "magnetic_order": "none"}, "notes_on_the_results": {"notes": ["The mean ε₁ first rises through zero at 3.20 eV, but with an ε₂ of 6.5 that is too damped to count as a plasmon. The lowest zero that is sharp, or has little loss, is the plasmon at 22.27 eV.", "Up to 8 eV, the mean ε₂ of the transitions between bands has local peaks of 19 at 2.0 eV and 11 at 4.1 eV. It is already over 1 at 0.3 eV, the lowest energy that is looked at, so no onset is given. A clear window, in which it stays under 1 just above the plasmon, is looked for only where the plasmon lies under 5 eV.", "Between 0.5 and 5 eV, a small sphere of it in water absorbs with its most prominent peak at 3.04 eV, where its cross-section for each volume is 47 μm² per μm³ and ε is −2.2 + 6.6i. By 5 eV that cross-section has risen further, to 59. The sphere's plasmon needs ε₁ near −3.5 and a small ε₂."]}, "run_times": {"this_property": ["r²SCAN single point with independent-particle optics (3 atoms, 11×11×11 k-mesh, 25 empty bands): 49 s on 4 vCPUs (AMD EPYC)."]}}